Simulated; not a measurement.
{"material": "amorphous W₅₄Ta₃₈Ir₈", "nominal_atomic_percent": {"Ir": 8.0, "Ta": 38.0, "W": 54.0}, "how_its_cells_were_made": "The learned potential PET-MAD-S 1.6 cooled 6 melts of about 100 atoms (starting temperature 3200 to 3600 K) at 25 to 85 K/ps, with its pressure corrected to DFT's, to 45% of their starting temperature, and then to 300 K in a few ps. VASP, in r²SCAN at one k-point, without spin, then relaxed each glass's atoms and volume at 0 K. So fast a quench leaves more disorder than a real glass has, and the composition may really crystallise or unmix.", "cell": "Number 5 of 6. One cell's values scatter about the glass's.", "atoms_in_the_cell": {"Ir": 8, "Ta": 38, "W": 54}, "structure": {"method": "A learned potential's quench, relaxed in r²SCAN by VASP.", "cubic_cell_side_angstrom": 11.966, "positions_angstrom": {"Ir": [[4.23, 0.32, 11.7], [8.44, 7.19, 11.4], [1.85, 0.86, 3.31], [6.04, 1.59, 6.85], [3.94, 10.94, 3.3], [0.72, 10.16, 9.32], [10.12, 4.38, 8.15], [3.28, 3.1, 4.03]], "Ta": [[8.58, 0.1, 10.52], [3.38, 1.75, 8.07], [6.36, 10.98, 5.1], [0.22, 3.28, 3.36], [1.67, 2.11, 10.7], [11.37, 8.34, 4.89], [4.76, 11.29, 7.61], [9.34, 10.42, 3.92], [8.43, 2.2, 8.48], [10.98, 6.76, 11.83], [4.15, 6.92, 1.13], [11.59, 6.24, 7.19], [9.41, 5.18, 1.85], [2.72, 4.51, 11.84], [7.44, 5.2, 3.92], [4.53, 5.65, 3.99], [1.49, 5.18, 5.24], [2.06, 11.2, 7.08], [11.91, 4.06, 0.6], [10.81, 8.94, 7.75], [2.17, 7.55, 3.82], [5.74, 7.82, 10.64], [2.12, 11.65, 0.92], [10.36, 5.12, 4.93], [9.13, 2.92, 3.84], [8.56, 0.78, 5.75], [8.98, 7.53, 3.95], [7.67, 9.65, 11.87], [11.02, 0.79, 3.89], [9.75, 8.59, 1.59], [6.14, 2.69, 4.54], [11.74, 6.39, 2.75], [10.79, 2.36, 6.41], [3.38, 8.86, 8.53], [4.98, 9.96, 0.9], [10.01, 11.67, 8.27], [6.87, 7.49, 1.92], [4.93, 1.11, 2.39]], "W": [[2.88, 11.6, 9.7], [8.2, 3.8, 6.36], [0.25, 9.35, 0.21], [9.94, 6.81, 9.26], [10.88, 2.32, 9.91], [3.03, 6.69, 10.34], [11.92, 1.33, 1.18], [0.51, 0.89, 8.41], [5.27, 5.14, 10.85], [0.63, 7.69, 9.67], [7.57, 5.44, 9.04], [4.96, 2.73, 11.66], [2.49, 2.45, 1.43], [7.57, 2.9, 10.94], [8.75, 6.82, 6.63], [2.17, 6.08, 7.85], [6.88, 0.42, 0.5], [3.82, 0.75, 5.31], [9.71, 11.36, 1.17], [0.43, 5.04, 9.99], [1.43, 1.8, 5.79], [11.35, 11.13, 6.0], [7.19, 5.2, 0.43], [3.21, 4.08, 9.27], [7.36, 11.4, 7.98], [2.22, 5.0, 2.45], [6.23, 5.56, 6.34], [3.83, 7.05, 6.06], [0.95, 3.49, 7.87], [3.97, 9.64, 5.69], [5.7, 10.42, 10.1], [2.33, 9.19, 1.84], [4.66, 8.48, 3.4], [7.15, 2.96, 1.8], [5.87, 1.0, 9.64], [9.55, 4.54, 10.83], [8.2, 9.02, 9.05], [5.85, 3.51, 8.6], [4.84, 6.26, 8.38], [1.52, 10.55, 4.54], [6.57, 7.94, 5.06], [9.5, 2.12, 0.91], [4.84, 4.13, 1.89], [11.85, 10.61, 2.55], [7.89, 0.67, 3.02], [1.4, 8.41, 6.62], [2.89, 9.19, 11.22], [6.04, 8.66, 7.55], [10.2, 9.44, 10.61], [1.5, 6.88, 0.58], [7.07, 10.15, 2.53], [8.62, 9.62, 6.37], [11.57, 11.86, 11.03], [3.8, 4.04, 6.48]]}}, "density": {"method": "The volume that VASP's r²SCAN gave after the learned potential's quench.", "known_error": "Against 31 measured amorphous metals it was 3% high on average, and its root-mean-square error in a change was 9%.", "g_per_cm3": 17.8}, "resistivity": {"method": "Calculated by the Kubo–Greenwood formula, in r²SCAN without spin, by our plane-wave PAW DFT code, at 500 eV on a shifted 3×3×3 mesh. The formula's delta function is broadened to a half-width of 0.1 eV at 1/e of its height. The conductivity is averaged over the axes. The structure is VASP's relaxed one, with no thermal motion, so the temperature enters only by the Fermi function. Spin–orbit coupling, localisation beyond the cell, and a real sample's impurities, voids and surfaces are left out.", "known_error": "It narrowly missed our bar on 93 measured amorphous metals with under 40% of Mn, Fe and Co. It was about 10% low on average, and the root-mean-square error of the logarithm was 26% (32% among films), against 53% for one constant. By a split made afterwards, the 71 that are based on transition metals give 21% against 28%, with 83% of clearly different pairs in the right order, where our bar is 85%. All ten that measure over 300 µΩ cm came out at 0.4 to 0.7 of that. Only one of the 93 held nitrogen, and none was a boride or phosphide of an early transition metal.", "cautions": ["Some of these results are doubtful; see the notes after them."], "at_300_k_microohm_cm": 140.0, "at_other_broadenings_microohm_cm": {"0.05 eV": 143.0, "0.2 eV": 138.0, "0.4 eV": 135.0}, "notes_on_the_results": {"cautions": ["In this cell, Bragg reflections are stronger than in most of our glasses, and such partial order can lower the resistivity.", "Among the checked alloys that were calculated at 100 to 200 µΩ cm, one constant did as well as this method (22%), so a small difference from another such alloy may not be real."]}}, "density_of_states": {"method": "Our sums over the same levels, in r²SCAN without spin, by our plane-wave PAW DFT code, each broadened by exp(−x²/s²) with s = 0.15 eV, and counting both spins.", "known_error": "It wasn't checked against measurements. A measured Sommerfeld coefficient is larger than the bare one, by the electrons' coupling to vibrations and spins.", "at_the_fermi_level_per_ev_and_atom": 0.74}, "run_times": ["r²SCAN ground state and Kubo–Greenwood sums in our DFT code (100 atoms): 389 s on 16 vCPUs (AMD EPYC)."]}